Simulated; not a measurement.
{"formula": "ZnIn2TeS3", "space_group": "P1", "property": "large polarons", "method": {"name": "r²SCAN+rVV10, by Fröhlich's model and Feynman's solution of it, from the band masses, the Born charges and the vibrations at Γ, with the response to a field in r²SCAN", "program": "dft", "known_error": "In our tests on six simple semiconductors and halides, the electrons' coupling lay within 20% of the value that follows from measurements in five (listed by Devreese, arXiv:cond-mat/0004497) and was half of it in CuCl (whose measured phonon we took from memory), and holes, edges of d or f bands and compounds of Pb, Bi or Po weren't tested."}, "notes": ["Spin–orbit coupling is left out. Where an edge is made of the levels of In or Te, other than s levels, it can change that carrier's mass severalfold, and the other values change with the mass.", "Masses are in electron masses, at the polar phonons' energy from each band edge, and α is the Fröhlich coupling. The model leaves out short-range forces, which can trap a carrier whatever its α.", "The remaining notes are on the crystal's structure and ground state.", "The gap in r²SCAN+rVV10 is typically 20 to 30% too narrow, by our tests."], "structure": {"cell": {"a": 5.636, "b": 5.672, "c": 6.837, "alpha": 112.42, "beta": 112.2, "gamma": 91.64}, "sites": [["Zn", "1a", 0, 0, 0], ["In", "1a", 0.5124, 0.4818, 0.9941], ["In", "1a", 0.7378, 0.2176, 0.4791], ["Te", "1a", 0.1402, 0.6466, 0.703], ["S", "1a", 0.3581, 0.3534, 0.2422], ["S", "1a", 0.6344, 0.0946, 0.7533], ["S", "1a", 0.8934, 0.8575, 0.2417]], "relaxed_in": "r²SCAN+rVV10", "starting_structure": "a calculated one from the Open Quantum Materials Database"}, "values": {"electron_frohlich_coupling": 0.501, "electron_polaron_binding_meV": 16, "electron_polaron_mass_m_e": 0.21, "hole_frohlich_coupling": 0.912, "hole_polaron_binding_meV": 29, "hole_polaron_mass_m_e": 0.56, "mean_longitudinal_polar_phonon_meV": 32}, "ground_state": {"method": "r²SCAN+rVV10", "program": "dft", "energy_above_hull_meV_per_atom": 46, "magnetic_order": "none"}, "notes_on_the_results": {"notes": ["ε∞ is 6.42 and ε₀ is 9.88, and 1/ε∞ − 1/ε₀, as a mean over directions, is 0.0545. The longitudinal polar modes that screen most lie between 16 and 42 meV.", "Electrons, at Γ: the conductivity mass is 0.19, and α uses ⟨√m⟩² = 0.19. Summed over the polar modes, α is 0.50, and with a mean phonon of 32 meV the length √(ħ/2mω) is 25.2 Å. The polaron is bound by 16.1 meV, and its mass is 0.21.", "Holes, at Γ: the conductivity mass is 0.44, and α uses ⟨√m⟩² = 0.59. Summed over the polar modes, α is 0.91, and with a mean phonon of 31 meV the length √(ħ/2mω) is 14.3 Å. The polaron is bound by 28.9 meV, and its mass is 0.56. With the band's anisotropy, the coupling adds to the polaron's mass, to first order, as α = 1.34 would in a round band. By direction and band, the masses run from about 0.14 to 2.9 or more, so one mass stands for them only roughly.", "Each band within 0.12 eV of an edge is calculated out to 0.4 Å⁻¹ from it, and interpolated smoothly between the calculated directions. The conductivity mass is from the carriers' mean squared speed in those bands, by Boltzmann's weights. Their kT is set to two fifths of the phonons' energy, so that a parabolic band's current would be carried at that energy.", "For the coupling and the range of masses, a band is taken as a parabola in each direction, which understates α and the polaron's mass where it flattens further out. Where it doesn't reach the phonons' energy, the parabola is fitted where it comes nearest to that, and is rough. In the coupling, a split-off band counts by its Boltzmann factor at 300 K, or is left out if it's over 0.04 eV away and flat in some direction. A polaron's mass is the conductivity mass times the factor that Feynman's whole solution gives for the ellipsoid that best fits its band."]}, "run_times": {"this_property": ["r²SCAN+rVV10 finite-difference Γ-point phonons with their ground state (7 atoms, 96 k-points): 99 s on 16 vCPUs (AMD EPYC).", "r²SCAN DFPT permittivity and Born charges with their ground state (7 atoms, 96 k-points, 294-point k-mesh for the density and further k-points of its own for the field's response): 72 s on 16 vCPUs (AMD EPYC).", "r²SCAN+rVV10 single point with band energies (7 atoms, 4×4×4 k-mesh, bands at 189 k-points): 9 s on 16 vCPUs (AMD EPYC).", "r²SCAN+rVV10 single point with band energies (7 atoms, 4×4×4 k-mesh, bands at 190 k-points): 29 s on 4 vCPUs (Intel Xeon).", "Together these used 50 vCPU-minutes."]}}